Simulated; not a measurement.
{"formula": "Ca5Pd2Bi", "space_group": "I4/mcm", "property": "electric field gradients and quadrupole couplings", "method": {"name": "r²SCAN", "program": "our DFT code", "known_error": "In our tests on 74 crystals, 83 quadrupole couplings of various elements lay typically 10% from the measured ones, and within 25% four times in five, though small ones can be far off."}, "notes": ["The gradients are for atoms at rest. Vzz is the tensor's principal value of largest size. A coupling is the size of eQVzz/h, for the isotope's tabulated quadrupole moment Q (Stone, IAEA, INDC(NDS)-0833, 2021, and for Bi arXiv:2503.19488). A site's number counts its element's sites in the structure's order. The gradients are calculated with harder PAW data than usual, which can change the gradients at elements other than Bi by about a tenth.", "Spin–orbit coupling is left out, which can move the gradients at and beside Bi. In our tests it moved some heavy elements' by next to nothing, and Bi's in Bi₂Se₃ by over half.", "The gradient at Pd is what is left of large parts that cancel. In our repeats of gradients over 0.3 × 10²¹ V/m² that passed our other checks, our DFT code's and VASP's sizes differed by over a quarter at 3 of 36 sites of Pd and 12 of 55 of Pt."], "caution": "Some of these results are doubtful; see the notes after them.", "values": {"sites": {"Ca1": {"Vzz_1e21_V_per_m2": 2.97, "asymmetry": 0.0, "isotope": "43Ca", "quadrupole_coupling_size_MHz": 2.93, "highest_NQR_line_MHz": 0.628}, "Ca2": {"Vzz_1e21_V_per_m2": 0.99, "asymmetry": 0.89, "isotope": "43Ca", "quadrupole_coupling_size_MHz": 0.98, "highest_NQR_line_MHz": 0.192}, "Pd": {"Vzz_1e21_V_per_m2": -5.96, "asymmetry": 0.56, "isotope": "105Pd", "quadrupole_coupling_size_MHz": 95.1, "highest_NQR_line_MHz": 27.1}, "Bi": {"Vzz_1e21_V_per_m2": 6.28, "asymmetry": 0.0, "Vzz_axis": "along c (towards a neighbouring Ca)", "isotope": "209Bi", "quadrupole_coupling_size_MHz": 64.1, "highest_NQR_line_MHz": 10.7}}}, "structure": {"cell": {"a": 7.905, "c": 14.627}, "sites": [["Ca", "4c", 0, 0, 0], ["Ca", "16l", 0.1682, 0.6682, 0.1344], ["Pd", "8h", 0.3761, 0.8761, 0], ["Bi", "4a", 0, 0, 0.25]], "relaxed_in": "r²SCAN", "starting_structure": "a calculated one, made by putting other elements into a structure from the Materials Project or the Crystallography Open Database and relaxing it with the learned potential PET-OMat"}, "ground_state": {"method": "r²SCAN", "program": "our DFT code", "energy_above_hull_meV_per_atom": 18, "magnetic_order": "none"}, "notes_on_the_results": {"notes": ["By Löwdin's projections, Bi's p orbital along the axis of Vzz holds 1.38 electrons, and the two across it 1.42 each on average. These counts move charge from anions to cations, so they compare only between sites with like neighbours, and to about 0.03 electron. In our tests an imbalance of under 0.2 electron followed the gradient poorly.", "At Ca1, Ca2 and Pd, a coarser mesh of k-points may change the gradient by up to a quarter, or by 0.04 × 10²¹ V/m² where it is small.", "Where the asymmetry is near 1, Vzz's sign and axis say little."]}, "run_times": {"this_property": ["Our DFT code, r²SCAN single point with electric field gradients (16 atoms, 432 k-points, 800 eV cutoff): 33 s on 16 vCPUs (AMD EPYC).", "Our DFT code, r²SCAN single point with electric field gradients (16 atoms, 200 k-points, 800 eV cutoff): 52 s on 4 vCPUs (AMD EPYC).", "Our DFT code, r²SCAN single point (16 atoms, 200 k-points): 25 s on 4 vCPUs (AMD EPYC).", "Together these used 14 vCPU-minutes."]}}